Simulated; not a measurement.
{"formula": "Tl2MnCr2Te6", "space_group": "C2/m", "property": "magnetic ground state among collinear orders", "method": {"name": "r²SCAN+rVV10", "program": "dft", "known_error": "On metals of V to Ni other than oxides and halides in our tests, it told rightly whether a magnet has a net moment or is an antiferromagnet in 82 of 96, made strong magnets' net moments 14% too large on average, and gave moments to 13 of 22 that have no magnetic order. Its competing phases and elements may have used any of our builds. Put on one zero, their energies agreed within 0.13 meV per atom in nine of ten, but about one magnetic run in fifty ended in another state."}, "notes": ["The moments are spins alone, and a site's is that within a sphere whose radius is about 0.4 of its atom's shortest bond.", "A label such as Te1 counts that element's sites, in the structure's order.", "The values with spin–orbit coupling rest on a further run, with no atom moved and the spins started along c. All the others leave it out.", "The polarisation is averaged over about 0.1 eV.", "Moments that are too large can reverse the polarisation's sign, as they do in iron.", "In our tests, without rVV10, r²SCAN made most magnetic metals' net moments too large, a few by over half. A weak moment can be several times too large, and even a large one may not be real."], "caution": "Some of these results are doubtful; see the notes after them.", "structure": {"cell": {"a": 6.955, "b": 12.098, "c": 8.058, "beta": 107.11}, "sites": [["Tl", "4g", 0, 0.1676, 0], ["Mn", "2c", 0, 0, 0.5], ["Cr", "4h", 0, 0.3293, 0.5], ["Te", "4i", 0.2709, 0, 0.3113], ["Te", "8j", 0.2352, 0.1667, 0.694]], "relaxed_in": "r²SCAN+rVV10", "starting_structure": "a calculated one from the Alexandria database"}, "values": {"magnetic_order": "ferromagnetic", "kind_of_order_is_decided_in_this_method": true, "net_moment_μB_per_formula_unit": 9.29, "magnetisation_T": 0.33, "site_moments_μB": {"Mn": 3.9, "Cr": 3.17, "Te1": -0.17, "Te2": -0.16}, "spin_polarisation_at_fermi_level_percent": 75, "with_spin_orbit": {"sizes_of_spin_moments_μB": {"Mn": 3.93, "Cr": 3.18, "Te": 0.16}, "net_spin_moment_μB_per_formula_unit": 9.46}, "without_it_on_the_same_k_points": {"sizes_of_spin_moments_μB": {"Mn": 3.9, "Cr": 3.17, "Te": 0.17}, "net_spin_moment_μB_per_formula_unit": 9.29}, "list_of_orders": [{"order": "parallel spins", "energy_meV_per_magnetic_atom": 0}, {"order": "spins opposed in none of the Cr–Cr pairs at 3.97 Å, none of the Cr–Mn pairs at 3.97 Å and half of the Cr–Cr pairs at 8.05 Å", "energy_meV_per_magnetic_atom": 12.2}, {"order": "spins opposed in none of the Cr–Cr pairs at 3.97 Å, none of the Cr–Mn pairs at 3.97 Å and all of the Cr–Cr pairs at 8.05 Å", "energy_meV_per_magnetic_atom": 28}, {"order": "spins opposed in all of the Cr–Cr pairs at 3.97 Å, all of the Cr–Mn pairs at 3.97 Å and none of the Cr–Cr pairs at 8.05 Å", "energy_meV_per_magnetic_atom": 64}, {"order": "Cr opposed to Mn (spins opposed in none of the Cr–Cr pairs at 3.97 Å, all of the Cr–Mn pairs at 3.97 Å and none of the Cr–Cr pairs at 8.05 Å)", "energy_meV_per_magnetic_atom": 90}]}, "ground_state": {"method": "r²SCAN+rVV10", "program": "dft", "energy_above_hull_meV_per_atom": 22}, "notes_on_the_results": {"notes": ["By their coarse meshes of k-points, the list's energies can be several meV off.", "This is the lowest state found from 13 collinear starts. The list's distances and energies, per Mn or Cr atom, are from rougher runs with fewer k-points, on the structure relaxed from parallel spins. With the two compared states relaxed and with the full k-points, the best other state of short period (spins opposed in none of the Cr–Cr pairs at 3.97 Å, none of Cr–Mn at 3.97 Å and all of Cr–Cr at 8.05 Å) lies 25 meV per Mn or Cr atom higher. An order that turns over less often, as with two layers up and two down, or unevenly, as with one spin in four, lies closer to parallel spins, at +11.3 meV per Mn or Cr atom with the full k-points, but isn't counted as the best other state. The list leaves out further states, from +55 up."]}}